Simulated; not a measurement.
{"formula": "Zr3Sn", "space_group": "Pm-3m", "property": "orbital make-up of the electronic states", "method": {"name": "r²SCAN, with Löwdin's projections of the states", "program": "our DFT code", "known_error": "In our tests on 61 crystals, our DFT code and VASP agreed within 0.05 eV on a centre and 1 point on a share nine times in ten, but another choice of orbitals often changes a share by 10 to 60% of itself, and typically moves a centre by 0.1 eV, or by 0.3 for an early metal's d and 0.7 for a metal's p."}, "notes": ["Our DFT code projects the states on free atoms' orbitals, made orthogonal by Löwdin's method, and our own script averages over energy, so counts and shares are approximate.", "A shell's centre is the mean energy of the middle 80% of its filled states, over all its element's atoms, and its marks are the means around their 10% and 90% points. Its count includes its share of the bonds, so a formally empty shell has one too.", "Energies are from the Fermi level, and states are counted down to −17 eV. A shell may have gaps between its marks, so its centre is a mean and needn't be a level. Weight in a distant band can pull a mark far out, and the centre too.", "Densities of states are of both spins, and are converged to about 5%, except beside narrow peaks and in dips. Those at the Fermi level are averaged over about 0.1 eV, so beside a steep edge they take in its tail.", "The rest of the states lies in shells that aren't named, such as most elements' outer s, or in no orbital, as between the atoms. Most metals' empty p shells aren't projected on, so their neighbours' counts and shares take in part of that weight.", "These states are calculated without spin–orbit coupling, which would split Sn 5p."], "caution": "The crystal's structure or ground state is in some doubt; see the notes after the results.", "values": {"filled_shells": {"Zr 4d": {"electrons_per_atom": 3.1, "centre_eV": -1.63, "lower_mark_eV": -4.0, "upper_mark_eV": -0.4}, "Sn 5s": {"electrons_per_atom": 1.3, "centre_eV": -8.23, "lower_mark_eV": -8.8, "upper_mark_eV": -6.8}, "Sn 5p": {"electrons_per_atom": 3.1, "centre_eV": -3.06, "lower_mark_eV": -4.4, "upper_mark_eV": -1.2}}, "states_at_the_fermi_level_per_eV_per_atom": 0.98, "mean_states_per_eV_per_atom_in_ranges_from_the_fermi_level": {"−1.5 to 0 eV": 0.93, "−0.3 to 0 eV": 0.67, "0 to 0.3 eV": 1.61, "0 to 1.5 eV": 0.77}, "shares_at_the_fermi_level_percent": {"Zr 4d": 82, "Sn 5p": 9, "the rest": 8}, "states_at_the_fermi_level_per_eV_per_atom_of_its_element": {"Zr 4d": 1.07, "Sn 5s": 0.017, "Sn 5p": 0.35}}, "structure": {"cell": {"a": 4.468}, "sites": [["Zr", "3c", 0, 0.5, 0.5], ["Sn", "1a", 0, 0, 0]], "relaxed_in": "r²SCAN", "starting_structure": "a calculated one from the Alexandria database"}, "ground_state": {"method": "r²SCAN", "program": "our DFT code", "energy_above_hull_meV_per_atom": 30, "magnetic_order": "none"}, "notes_on_the_results": {"notes": ["Within 1.5 eV of the Fermi level the density of states, per eV and atom and averaged over about 0.1 eV, is highest (1.68) at +0.15 eV. It stays above half of that from −0.03 to +0.58 eV. Within 1.5 eV of the Fermi level it is lowest (0.17) at +1.00 eV.", "The remaining notes are on the crystal's structure and ground state.", "Another structure of this formula, one from the Materials Project in space group Pm-3n, lies 6 meV per atom below the crystal."]}, "run_times": {"this_property": ["Our DFT code, r²SCAN single point with density of states (4 atoms, 8×8×8 k-mesh, 15×15×15 k-mesh for the density of states): 24 s on 4 vCPUs (Intel Xeon)."]}}